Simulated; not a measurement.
{"formula": "Mg6In5Sn", "space_group": "Cmmm", "property": "electric field gradients and quadrupole couplings", "method": {"name": "r²SCAN", "program": "dft", "known_error": "In our tests on 74 crystals, 83 quadrupole couplings of various elements lay typically 10% from the measured ones, and within 25% four times in five, though small ones can be far off."}, "notes": ["The gradients are for atoms at rest. Vzz is the tensor's principal value of largest size. A coupling is the size of eQVzz/h, for the isotope's tabulated quadrupole moment Q (Stone, IAEA, INDC(NDS)-0833, 2021). A site's number counts its element's sites in the structure's order.", "Spin–orbit coupling is left out, which can move the gradients at and beside In and Sn. In our tests it moved some heavy elements' by next to nothing, and Bi's in Bi₂Se₃ by over half."], "caution": "Some of these results are doubtful; see the notes after them.", "structure": {"cell": {"a": 4.568, "b": 13.708, "c": 8.746}, "sites": [["Mg", "4k", 0, 0, 0.25], ["Mg", "8n", 0, 0.3335, 0.2485], ["In", "2b", 0.5, 0, 0], ["In", "4i", 0, 0.1661, 0], ["In", "4j", 0, 0.1691, 0.5], ["Sn", "2c", 0.5, 0, 0.5]], "relaxed_in": "r²SCAN", "starting_structure": "a calculated one from the Alexandria database"}, "values": {"sites": {"Mg1": {"Vzz_1e21_V_per_m2": 0.11, "asymmetry": 0.74, "isotope": "25Mg", "quadrupole_coupling_size_MHz": 0.511, "highest_NQR_line_MHz": 0.141}, "Mg2": {"Vzz_1e21_V_per_m2": 0.12, "asymmetry": 0.03, "isotope": "25Mg", "quadrupole_coupling_size_MHz": 0.596, "highest_NQR_line_MHz": 0.179}, "In1": {"Vzz_1e21_V_per_m2": -5.62, "asymmetry": 0.0, "Vzz_axis": "along c", "isotope": "115In", "quadrupole_coupling_size_MHz": 105, "highest_NQR_line_MHz": 17.5}, "In2": {"Vzz_1e21_V_per_m2": -3.97, "asymmetry": 0.0, "Vzz_axis": "along c", "isotope": "115In", "quadrupole_coupling_size_MHz": 74.1, "highest_NQR_line_MHz": 12.3}, "In3": {"Vzz_1e21_V_per_m2": -4.93, "asymmetry": 0.05, "Vzz_axis": "along c", "isotope": "115In", "quadrupole_coupling_size_MHz": 92.0, "highest_NQR_line_MHz": 15.3}, "Sn": {"Vzz_1e21_V_per_m2": -8.12, "asymmetry": 0.09}}}, "ground_state": {"method": "r²SCAN", "program": "dft", "energy_above_hull_meV_per_atom": 31, "magnetic_order": "none"}, "notes_on_the_results": {"notes": ["At In1, a coarser mesh of k-points changes the gradient by 6%.", "At In2, a coarser mesh of k-points changes the gradient by 6%.", "By Löwdin's projections, In1's p orbital along the axis of Vzz holds 1.17 electrons, and the two across it 0.83 each on average; In2's p orbital along the axis of Vzz holds 1.12 electrons, and the two across it 0.83 each on average; In3's p orbital along the axis of Vzz holds 1.13 electrons, and the two across it 0.82 each on average. These counts move charge from anions to cations, so they compare only between sites with like neighbours, and to about 0.03 electron. In our tests such counts followed large changes of a gradient, but not always those of about 10%.", "At Mg1, Mg2 and Sn, a coarser mesh of k-points may change the gradient by up to a quarter, or by 0.04 × 10²¹ V/m² where it is small.", "The remaining notes are on the crystal's structure and ground state.", "The crystal's relaxation began in space group C2/m with 12 atoms in the primitive cell, and ended within 0.03 Å of the higher symmetry of space group Cmmm."]}, "run_times": {"this_property": ["r²SCAN single point with electric field gradients, 2 runs (12 atoms): 17 s (324 k-points) and 18 s (768 k-points) on 16 vCPUs (AMD EPYC).", "r²SCAN single point (12 atoms, 324 k-points): 17 s on 16 vCPUs (AMD EPYC).", "Together these used 14 vCPU-minutes."]}}